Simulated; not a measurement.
{"reaction": "MoCpH(CO)3 → MoH(CO)3 + Cp", "what": "Loss of Cp from tricarbonyl(cyclopentadienyl)hydridomolybdenum as a radical, in the gas", "ligands": {"Cp": "cyclopentadienyl", "CO": "carbonyl"}, "about": "Each species is calculated as one uncharged molecule in vacuum, in its lowest form found, whatever its form in a real solid, liquid or vapour. Molecules are chosen to fill series, and some have never been made.", "series": ["Loss of Cp from MoCp(CO)3Z as a radical, in the gas"], "method": {"program": "The DFT code, in Gaussian basis sets, with all electrons and scalar relativity (X2C).", "structures": "Shapes, conformers and spins were searched with the learned potential OrbMol-v2. The lowest few of each spin were then relaxed in PBE0-D3(BJ), which also gave the harmonic vibrations. That used x2c-TZVPPall on C and H, and the energies' basis on other atoms.", "energies": "Single points on those structures, each with a search for lower electronic states, in x2c-TZVPPall (quadruple zeta from K on) with added diffuse functions, and with no counterpoise correction. Open shells are unrestricted, and so is a singlet where that lowers it. Each species has the spin that is lowest in ωB97M-V, which is the main method. ωB97M(2) is a double hybrid. Its second-order term can fail badly for a partly filled d shell, above all in the first row.", "CCSD(T)": "On restricted Hartree–Fock orbitals, in x2c-TZVPPall, plus MP2's change on going to x2c-QZVPPall with added diffuse functions. Hf to Hg instead have cc-pwCVTZ-PP and cc-pwCVQZ-PP, with core potentials. The valence is correlated, with any shells just under it, and the rest is frozen. It isn't extrapolated to a complete basis.", "thermal_terms": "An ideal gas at 1 bar, of rigid rotors with PBE0-D3(BJ)'s unscaled harmonic vibrations. The entropy of modes under about 100 cm⁻¹ is damped by Grimme's formula. Only one conformer counts, so entropies and free energies of floppy molecules are rough. All the methods share these terms, and the spin–orbit shift.", "charges_and_bond_orders": "Intrinsic charges and spin populations come from the DFT code's own form of intrinsic atomic orbitals, and bond orders are Wiberg–Mayer indices in similar orbitals.", "spin_orbit_coupling": "Its shift is that of self-consistent two-component PBE0, in a triple-zeta basis with spin–orbit core potentials on heavy atoms. A light degenerate radical has its first-order lowering instead, and a free F, Cl or Br atom has its hydride's shift plus that lowering (an atom's from the DFT code's built-in PBE atom)."}, "check_against_measurements": "This reaction counts as unchecked, as the check had too few cases like it. On 30 measured transition metals' bond enthalpies (nearly all to F, Cl or methyl, and none of them to Zr or Hf), ωB97M-V is off by a mean of 18 kJ/mol (4.8%), and passes the marks that were set beforehand.", "check_of_the_search": "Of 139 random reactions that were searched again, with 2.5 times the effort and other random starts, 0 of 263 species and 2 of 32 saddles came out over 4 kJ/mol lower. The largest fall in a barrier was 41 kJ/mol (13%). The reaction enthalpies moved by a mean of 0.1 kJ/mol (0.04%). That leaves out 1 whose repeat hadn't ended.", "doubts": ["Some of these results are doubtful; see the notes after them."], "products_less_reactants": {"enthalpy_at_298_K_kJ_per_mol": {"ωB97M-V": 495.6, "PBE0-D3(BJ)": 484.1, "r²SCAN-D4": 465.5, "ωB97M(2)": 533.1, "CCSD(T)": 516.6}, "agreement": "The 5 values agree on its sign. They span 68 kJ/mol, or 14% of ωB97M-V's.", "its_parts_kJ_per_mol": {"ωB97M-V electronic energy": 514.2, "spin–orbit shift": -0.3, "PBE0-D3(BJ) zero-point energy": -23.8, "heating to 298 K": 5.4}, "PBE0-D3(BJ)_entropy_at_298_K_J_per_mol_K": 213, "ωB97M-V_Gibbs_energy_at_1_bar_kJ_per_mol": {"298 K": 432, "500 K": 388, "700 K": 344}, "D3(BJ)_dispersion's_part_of_PBE0's_value_kJ_per_mol": 18.1}, "the_broken_bond_in_PBE0-D3(BJ)": {"ligand": "Cp", "binds": "by 5 of its 5 possible donor atoms", "distances_Å": {"Mo–C": [2.329, 2.334, 2.355, 2.358, 2.377]}, "sum_of_those_bonds'_orders": 1.15, "ligand's_intrinsic_charge_e": -0.25, "ligand's_Bader_charge_e": -0.33, "electronic_energy_to_part_the_unrelaxed_fragments_kJ_per_mol": 571, "their_relaxation_afterwards_kJ_per_mol": {"the rest": -50, "the ligand": -17}}, "ceilings_on_the_rate": {"method": "A rough ceiling, as no path was searched: the equilibrium constant, times the rate at which the two products would rejoin if every collision of hard spheres 5 Å across did so, and at most kT/h. A barrier to rejoining, a change of spin or the need to line up makes the real rate lower, perhaps by powers of ten. It's the forward rate alone, in the high-pressure limit, so a small molecule at a reactor's pressure can be far slower, and a surface far faster. The rates aren't checked against measurements, and an error of 10 kJ/mol changes one 8-fold at 300 °C. The methods share their entropies, whose error can be tenfold too, and isn't in the spread.", "200 °C": {"log10_of_the_rate_per_s": {"PBE0-D3(BJ)": -32.4, "r²SCAN-D4": -30.4, "ωB97M(2)": -37.9, "CCSD(T)": -36.0}, "spread_across_methods_in_powers_of_ten": 7.5, "in_ωB97M-V": {"set_by": "the products' parting", "ΔH_kJ_per_mol": 496, "log10_of_the_prefactor_of_exp(−ΔH/RT)_per_s": 21.0}}, "300 °C": {"log10_of_the_rate_per_s": {"PBE0-D3(BJ)": -23.1, "r²SCAN-D4": -21.4, "ωB97M(2)": -27.6, "CCSD(T)": -26.1}, "spread_across_methods_in_powers_of_ten": 6.2, "in_ωB97M-V": {"set_by": "the products' parting", "ΔH_kJ_per_mol": 495, "log10_of_the_prefactor_of_exp(−ΔH/RT)_per_s": 21.0}}, "400 °C": {"log10_of_the_rate_per_s": {"PBE0-D3(BJ)": -16.6, "r²SCAN-D4": -15.1, "ωB97M(2)": -20.4, "CCSD(T)": -19.1}, "spread_across_methods_in_powers_of_ten": 5.2, "in_ωB97M-V": {"set_by": "the products' parting", "ΔH_kJ_per_mol": 495, "log10_of_the_prefactor_of_exp(−ΔH/RT)_per_s": 20.9}}}, "species": [{"species": "MoCpH(CO)3", "name": "tricarbonyl(cyclopentadienyl)hydridomolybdenum", "formula": "C8H6MoO3", "spin": "singlet", "spins_tried": ["singlet", "triplet", "quintet"], "starts_relaxed": {"by the learned potential": 38, "by DFT, until clearly higher": 3}, "in_PBE0-D3(BJ)": {"bonds_to_the_centre": [{"ligand": "Cp", "count": 1, "binds": "by 5 of its 5 possible donor atoms", "distances_Å": {"Mo–C": [2.329, 2.334, 2.355, 2.358, 2.377]}, "sum_of_those_bonds'_orders": 1.15, "ligand's_intrinsic_charge_e": -0.25}, {"ligand": "H", "count": 1, "distances_Å": {"Mo–H": 1.7}, "bond_order": 0.58, "relaxed_force_constant_N_per_m": 206, "ligand's_intrinsic_charge_e": -0.04}, {"ligand": "CO", "count": 2, "distances_Å": {"Mo–C": 1.963}, "bond_order": 1.03, "relaxed_force_constant_N_per_m": 302, "ligand's_intrinsic_charge_e": -0.06}, {"ligand": "CO", "count": 1, "distances_Å": {"Mo–C": 1.976}, "bond_order": 1.03, "relaxed_force_constant_N_per_m": 277, "ligand's_intrinsic_charge_e": -0.06}], "angles_degrees": {"C–Mo–C": [80, 104], "C–Mo–Cp": [124, 126], "C–Mo–H": [64, 65, 120], "Cp–Mo–H": [117]}, "centre's_charge_e": {"intrinsic": 0.47, "Bader": 1.33}, "dipole_moment_D": 4.08, "highest_filled_level_eV": -6.6, "orbital_gap_eV": 5.54, "zero_point_energy_kJ_per_mol": 308.8, "entropy_at_298_K_J_per_mol_K": 453, "strongest_harmonic_infrared_bands_[cm⁻¹,km/mol]": [[598, 46], [691, 48], [827, 51], [2051, 2179], [2126, 740]], "atoms_Å": "Mo 0.000 0.000 0.000; C 1.655 1.348 0.942; C 0.992 0.700 2.018; C 1.233 -0.688 1.913; C 2.035 -0.909 0.769; C 2.297 0.348 0.166; H 1.689 2.411 0.764; H 0.416 1.184 2.790; H 0.863 -1.447 2.584; H 2.391 -1.866 0.421; H 2.902 0.514 -0.711; H 0.048 -1.159 -1.243; C -0.200 0.723 -1.814; O -0.280 1.140 -2.878; C -1.625 1.097 0.245; O -2.571 1.728 0.379; C -1.356 -1.423 0.094; O -2.114 -2.279 0.153"}}, {"species": "MoH(CO)3", "name": "tricarbonylhydridomolybdenum", "formula": "C3HMoO3", "spin": "doublet", "⟨S²⟩_in_ωB97M-V": 0.757, "spins_tried": ["doublet", "quartet", "sextet"], "starts_relaxed": {"by the learned potential": 42, "by DFT, until clearly higher": 17}, "in_PBE0-D3(BJ)": {"bonds_to_the_centre": [{"ligand": "H", "count": 1, "distances_Å": {"Mo–H": 1.763}, "bond_order": 0.66, "relaxed_force_constant_N_per_m": 167, "ligand's_intrinsic_charge_e": -0.28}, {"ligand": "CO", "count": 1, "distances_Å": {"Mo–C": 1.943}, "bond_order": 1.2, "relaxed_force_constant_N_per_m": 164, "ligand's_intrinsic_charge_e": -0.08}, {"ligand": "CO", "count": 1, "distances_Å": {"Mo–C": 1.908}, "bond_order": 1.22, "relaxed_force_constant_N_per_m": 352, "ligand's_intrinsic_charge_e": 0.0}, {"ligand": "CO", "count": 1, "distances_Å": {"Mo–C": 1.96}, "bond_order": 1.14, "relaxed_force_constant_N_per_m": 131, "ligand's_intrinsic_charge_e": -0.08}], "angles_degrees": {"C–Mo–C": [82, 83, 93], "C–Mo–H": [75, 125, 131]}, "centre's_charge_e": {"intrinsic": 0.44, "Bader": 1.24}, "centre's_intrinsic_spin_population": 0.5, "dipole_moment_D": 3.61, "highest_filled_level_eV": -6.35, "orbital_gap_eV": 2.58, "zero_point_energy_kJ_per_mol": 79.6, "entropy_at_298_K_J_per_mol_K": 381, "strongest_harmonic_infrared_bands_[cm⁻¹,km/mol]": [[154, 136], [1700, 130], [2019, 1423], [2032, 926], [2116, 539]], "atoms_Å": "Mo 0.000 0.000 0.000; H -1.483 0.615 -0.730; C 1.162 1.021 1.176; O 1.819 1.697 1.830; C 0.562 1.306 -1.272; O 0.920 2.091 -2.026; C 1.488 -1.029 -0.754; O 2.332 -1.586 -1.295"}}, {"species": "Cp", "name": "cyclopentadienyl radical", "formula": "C5H5", "smiles": "[CH]1C=CC=C1", "spin": "doublet", "⟨S²⟩_in_ωB97M-V": 0.767}], "notes_on_the_results": {"doubts": ["The reaction energy by ωB97M(2) lies 38 kJ/mol outside the range of ωB97M-V, PBE0-D3(BJ) and r²SCAN-D4. Either side may be wrong, as where one determinant describes a species badly."]}, "run_times": ["search over shapes, conformers and spins, with the learned potential OrbMol-v2, 3 runs (8 to 18 atoms): 20 to 140 s each on 4 vCPUs (AMD EPYC).", "PBE0-D3(BJ) relaxations and vibrations, in the DFT code (18 atoms): 489 s on 8 vCPUs (AMD EPYC).", "single points in four functionals, with PBE0's charges and bond orders, in the DFT code (18 atoms): 162 s on 8 vCPUs (AMD EPYC).", "PBE0-D3(BJ) relaxations and vibrations, in the DFT code, 2 runs (8 to 10 atoms): 28 to 2,426 s each on 4 vCPUs (AMD EPYC).", "single points in four functionals, with PBE0's charges and bond orders, in the DFT code, 2 runs (8 to 10 atoms): 54 to 113 s each on 4 vCPUs (AMD EPYC).", "PBE0 single points without and with spin–orbit coupling, in the DFT code (18 atoms): 15 s on 8 vCPUs (AMD EPYC).", "CCSD(T) in a triple-zeta basis, and MP2 in a quadruple-zeta one, in the DFT code (18 atoms): 23 s on one H100.", "PBE0 single points without and with spin–orbit coupling, in the DFT code, 2 runs (8 to 10 atoms): 14 to 59 s each on 4 vCPUs (AMD EPYC).", "CCSD(T) in a triple-zeta basis, and MP2 in a quadruple-zeta one, in the DFT code (8 atoms): 308 s on 16 vCPUs (AMD EPYC).", "CCSD(T) in a triple-zeta basis, and MP2 in a quadruple-zeta one, in the DFT code (10 atoms): 66 s on 8 vCPUs (AMD EPYC).", "PBE0-D3(BJ) single points of the two unrelaxed fragments, in the DFT code (8 atoms): 13 s on 8 vCPUs (AMD EPYC)."]}